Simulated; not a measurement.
{"material": "amorphous SiO₂/largely crystalline HfO₂ with an oxide layer of Ag, at 10.9×10¹⁴ cations/cm²", "family": "thinner and thicker dipole layers between amorphous silica and largely crystalline hafnia", "design": {"dopant": "Ag", "codopant": null, "share": 50, "cations": 12}, "added_cations_1e14_per_cm2": {"Ag": 10.88}, "method": "Learned potentials made this structure. NEP89 quenched the two films, and PET-MAD relaxed them, and then, with every mass set to 25 u, melted the middle of the stack at 5000 K, held it at 3200 K for 4.5 ps, cooled it to 1400 K in 9 ps and then to 100 K, and relaxed it. r²SCAN at 500 eV (PAW, Γ point, dipole correction) then relaxed it for up to 12 steps, towards 0.12 eV/Å. Atoms tagged 0 stayed where the potentials put them, and those tagged 2 moved as one body. The undoped stacks' and crystalline oxides' values were calculated beforehand in the DFT code, with the same PAW files. A threshold shift is the vacuum step of a blank, which is the same stack with a layer of HfO₂, less this stack's. The blank's layer has as many cations as this one. What HSE06 adds to the blank is taken from a blank with eight. No cell was tested for whether bonds still join the silica to the hafnia.", "check_against_measurements": "At this dose the method failed its check. With La, Al and Y, mean shifts from the blank were 0.37 V off, where predicting no shift gives 0.29, though the three came out in the measured order. From the stack with no layer, which wasn't the check's zero, they were 0.20 V off. The measured values were interpolated or scaled from other doses, and the other elements and quantities are unchecked at this one. No measured shift was compared for Ag.", "limits": "There is no silicon channel, gate metal or fixed charge, and the layer was put at the interface by hand. The potentials have no explicit long-range electrostatics. PET-MAD's energies favour large dipoles more than r²SCAN's do, so it probably exaggerates differences between layers. The slab's free faces can set its gap. The melt's height is fixed by an assumed volume for each oxide, which the added thickness mostly repeats.", "note": "This is one small glass. Its step scatters from glass to glass by 0.6 to 1.2 V, depending on the layer, so only the mean of many is a prediction. A state's shares are as the DFT code divides it among the atoms, and another division would give other shares.", "zero_of_the_shifts": "The blank only adds HfO₂ to HfO₂, which should shift nothing, yet its vacuum step lies 0.41 ± 0.05 V from that of the stack with no layer, for an unknown cause. So the zero of these shifts is unsure by about that much, and those from the blank were mostly more negative than the measured ones.", "threshold_shift_of_all_cells_V": {"mean": -1.134, "standard_error": 0.082, "cells": 111, "mean_from_the_stack_with_no_layer": -0.73}, "r2SCAN": {"vacuum_step_hafnia_less_silica_eV": 0.024, "slab_gap_eV": 0.517, "highest_filled_state_shares": {"O": 0.37, "Si": 0.01, "Hf": 0.02, "Ag": 0.61}, "lowest_empty_state_shares": {"O": 0.33, "Si": 0.02, "Hf": 0.02, "Ag": 0.63}, "threshold_shift_V": -1.422, "largest_force_left_eV_per_angstrom": 0.128, "dopants": {"Ag": {"effective_coordination_number": 2.96, "oxygen_bond_angstrom": 2.309, "share_of_its_oxygens_on_Si": 0.43, "share_of_its_oxygens_on_Hf": 0.65}}, "Si_O_Si_bridges": 44, "oxygens_on_one_Si": 8, "O_O_bonds": 0}, "structure_from_the_learned_potentials": {"cell_angstrom": [10.5, 10.5, 30.0], "elements": "O Si O O O Si Si Si Si O O Si O O Si O O Si O O O Si O O O O O Si Si Si O O O O O Si O Si O Si O O O Si Si O O O Si Si O O Si O Si O O O O O O Si O O Si O O O O O O Si Hf O O Hf O Hf O Hf O O Hf O Hf O O O O O Hf Hf Hf O O Hf O O O Hf O Hf O Hf O O O O Hf Hf Hf Hf O Hf O O O Hf O O O O O Hf O Hf O O O O Hf O O O O Hf O O O O O Hf O O O Ag Ag Ag O Ag Ag O Ag Ag Ag Ag Ag O Ag Ag O O", "tags": "000101101000011110101101111000110100010111000001100111101000011001010111222211211122221111112221221122221111221112222112212122111112211121222211111111111111111111", "positions_angstrom": [[9.705, 2.914, 5.49], [5.353, 4.503, 6.901], [2.316, 9.972, 6.015], [5.832, 4.052, 10.954], [0.91, 6.389, 7.831], [9.343, 5.472, 12.047], [5.123, 0.04, 11.985], [0.956, 6.766, 6.232], [2.312, 0.414, 12.147], [6.154, 0.969, 8.097], [7.594, 1.298, 5.928], [10.492, 2.656, 8.641], [0.578, 3.699, 7.545], [7.602, 8.621, 10.524], [5.823, 2.43, 10.862], [1.546, 7.172, 10.335], [2.256, 10.485, 10.538], [9.18, 1.547, 6.267], [5.196, 10.15, 10.385], [6.654, 5.392, 6.522], [9.406, 1.491, 12.148], [0.735, 3.638, 17.215], [1.204, 1.643, 9.019], [2.172, 3.753, 16.412], [9.085, 6.025, 13.51], [5.346, 1.666, 12.204], [8.545, 4.024, 11.988], [7.882, 5.614, 7.527], [3.874, 9.891, 6.552], [2.011, 6.292, 9.017], [0.445, 5.208, 11.915], [6.326, 6.39, 10.067], [5.508, 2.968, 6.384], [2.887, 6.071, 12.413], [10.183, 0.298, 5.918], [0.75, 9.684, 6.481], [4.953, 0.424, 5.849], [7.768, 7.171, 9.857], [9.308, 1.839, 7.866], [1.77, 5.823, 11.282], [10.192, 10.29, 10.371], [1.246, 4.424, 18.581], [0.666, 5.363, 5.409], [6.073, 1.426, 6.531], [3.725, 6.947, 6.714], [9.153, 5.271, 6.683], [5.13, 4.514, 8.522], [2.23, 4.943, 9.931], [8.807, 2.646, 11.177], [10.303, 4.247, 6.224], [4.221, 5.457, 6.257], [9.842, 3.132, 10.025], [1.02, 0.092, 9.471], [8.958, 9.365, 12.592], [6.262, 4.851, 9.601], [3.804, 10.355, 8.116], [7.391, 2.087, 10.569], [2.442, 7.147, 5.778], [4.506, 8.368, 6.477], [0.769, 9.697, 8.114], [0.193, 8.203, 6.015], [7.493, 8.766, 12.184], [6.414, 9.894, 12.649], [7.91, 7.113, 8.178], [4.909, 0.551, 9.066], [0.904, 10.275, 12.741], [7.689, 4.542, 8.749], [4.706, 2.029, 9.747], [3.37, 6.848, 8.31], [2.433, 1.944, 12.587], [8.9, 6.35, 10.71], [9.971, 10.463, 11.978], [0.849, 6.51, 24.153], [0.841, 2.508, 22.585], [0.849, 5.033, 22.769], [4.347, 1.256, 24.165], [8.554, 6.536, 19.416], [3.385, 4.831, 17.972], [2.599, 5.359, 24.585], [0.996, 5.168, 20.428], [0.819, 6.997, 20.015], [7.536, 6.339, 16.364], [6.096, 3.919, 23.059], [6.099, 0.108, 24.592], [0.845, 1.253, 24.165], [7.845, 10.286, 22.771], [8.416, 9.438, 15.754], [2.414, 3.789, 21.042], [2.844, 8.768, 20.958], [5.322, 4.301, 17.647], [7.762, 5.017, 20.424], [5.782, 2.834, 19.069], [7.847, 6.509, 24.156], [4.344, 7.756, 22.577], [0.847, 10.288, 22.763], [7.111, 8.256, 16.569], [2.596, 2.55, 24.539], [7.842, 2.509, 22.579], [9.546, 9.151, 20.77], [3.123, 1.932, 20.598], [6.1, 7.799, 24.533], [7.846, 1.257, 24.163], [4.348, 10.284, 22.776], [2.597, 3.917, 23.063], [6.157, 3.785, 20.851], [5.246, 8.41, 16.029], [1.694, 0.668, 20.157], [6.033, 9.122, 20.856], [6.097, 9.171, 23.061], [9.596, 9.174, 23.049], [3.311, 8.579, 17.048], [4.431, 7.337, 20.497], [6.564, 1.222, 18.228], [4.348, 6.504, 24.16], [2.591, 7.802, 24.53], [9.589, 2.553, 24.541], [7.843, 7.759, 22.57], [1.092, 8.973, 20.054], [4.561, 8.246, 18.776], [9.598, 5.364, 24.583], [4.346, 5.033, 22.77], [4.936, 1.163, 20.231], [9.597, 7.804, 24.52], [5.477, 10.176, 18.98], [4.344, 2.505, 22.58], [2.596, 9.17, 23.055], [0.238, 2.138, 17.477], [4.023, 10.442, 17.618], [9.671, 4.373, 20.917], [3.674, 2.899, 18.934], [7.805, 8.149, 20.279], [9.598, 0.109, 24.581], [6.097, 5.357, 24.584], [7.728, 3.849, 18.768], [10.043, 4.571, 16.601], [8.067, 4.53, 16.92], [2.592, 0.107, 24.584], [1.643, 8.968, 18.199], [7.846, 5.036, 22.768], [0.849, 7.758, 22.567], [6.094, 2.55, 24.534], [9.595, 3.921, 23.064], [7.211, 8.943, 18.473], [2.069, 8.842, 15.456], [3.361, 5.835, 19.722], [0.054, 6.412, 15.086], [5.349, 3.469, 15.345], [10.123, 1.445, 19.587], [3.694, 10.103, 12.612], [6.94, 5.27, 13.883], [7.985, 1.034, 15.975], [3.243, 6.495, 16.911], [4.699, 6.206, 15.213], [2.423, 2.684, 14.56], [0.01, 9.178, 15.619], [2.388, 7.541, 13.911], [4.941, 6.867, 12.452], [6.33, 6.533, 20.638], [2.096, 0.952, 17.47], [4.192, 4.203, 13.097], [7.51, 3.124, 15.749], [6.945, 7.421, 12.83]]}, "structure_after_r2SCAN": {"cell_angstrom": [10.5, 10.5, 30.0], "elements": "O Si O O O Si Si Si Si O O Si O O Si O O Si O O O Si O O O O O Si Si Si O O O O O Si O Si O Si O O O Si Si O O O Si Si O O Si O Si O O O O O O Si O O Si O O O O O O Si Hf O O Hf O Hf O Hf O O Hf O Hf O O O O O Hf Hf Hf O O Hf O O O Hf O Hf O Hf O O O O Hf Hf Hf Hf O Hf O O O Hf O O O O O Hf O Hf O O O O Hf O O O O Hf O O O O O Hf O O O Ag Ag Ag O Ag Ag O Ag Ag Ag Ag Ag O Ag Ag O O", "tags": "000101101000011110101101111000110100010111000001100111101000011001010111222211211122221111112221221122221111221112222112212122111112211121222211111111111111111111", "positions_angstrom": [[9.705, 2.914, 5.49], [5.353, 4.503, 6.901], [2.316, 9.972, 6.015], [5.86, 4.025, 10.949], [0.91, 6.389, 7.831], [9.379, 5.452, 12.049], [5.122, 0.027, 11.978], [0.956, 6.766, 6.232], [2.3, 0.323, 12.046], [6.154, 0.969, 8.097], [7.594, 1.298, 5.928], [10.492, 2.656, 8.641], [0.578, 3.699, 7.545], [7.563, 8.549, 10.618], [5.849, 2.408, 10.844], [1.603, 7.082, 10.399], [2.252, 10.371, 10.464], [9.18, 1.547, 6.267], [5.204, 10.152, 10.379], [6.654, 5.392, 6.522], [9.411, 1.485, 12.164], [-0.159, 3.121, 16.828], [1.204, 1.643, 9.019], [1.288, 3.283, 16.038], [9.138, 6.057, 13.477], [5.337, 1.664, 12.192], [8.549, 4.01, 11.986], [7.882, 5.614, 7.527], [3.874, 9.891, 6.552], [2.011, 6.292, 9.017], [0.468, 5.076, 11.873], [6.337, 6.366, 10.085], [5.508, 2.968, 6.384], [3.036, 5.731, 12.251], [10.183, 0.298, 5.918], [0.75, 9.684, 6.481], [4.953, 0.424, 5.849], [7.779, 7.144, 9.874], [9.308, 1.839, 7.866], [1.802, 5.643, 11.22], [10.163, 10.314, 10.352], [0.425, 3.712, 18.251], [0.666, 5.363, 5.409], [6.073, 1.426, 6.531], [3.725, 6.947, 6.714], [9.153, 5.271, 6.683], [5.13, 4.514, 8.522], [2.18, 4.857, 9.802], [8.814, 2.633, 11.183], [10.303, 4.247, 6.224], [4.221, 5.457, 6.257], [9.838, 3.117, 10.024], [0.996, 0.089, 9.452], [8.951, 9.351, 12.592], [6.268, 4.838, 9.599], [3.804, 10.355, 8.116], [7.408, 2.047, 10.572], [2.442, 7.147, 5.778], [4.506, 8.368, 6.477], [0.769, 9.697, 8.114], [0.193, 8.203, 6.015], [7.468, 8.726, 12.276], [6.404, 9.901, 12.653], [7.91, 7.113, 8.178], [4.909, 0.551, 9.066], [0.9, 10.264, 12.687], [7.689, 4.542, 8.749], [4.703, 2.025, 9.749], [3.37, 6.848, 8.31], [2.388, 1.9, 12.351], [8.926, 6.315, 10.696], [9.948, 10.45, 11.964], [0.0, 5.721, 23.694], [-0.008, 1.719, 22.125], [-0.0, 4.244, 22.31], [3.498, 0.467, 23.706], [7.541, 5.714, 18.702], [2.512, 4.242, 17.594], [1.75, 4.571, 24.126], [0.216, 4.549, 20.063], [-0.188, 6.301, 19.483], [6.817, 6.179, 15.953], [5.248, 3.13, 22.6], [5.25, -0.681, 24.132], [-0.004, 0.464, 23.705], [6.996, 9.498, 22.311], [7.766, 9.407, 15.419], [1.584, 3.017, 20.584], [1.967, 7.998, 20.487], [4.476, 3.864, 17.316], [6.886, 4.27, 20.018], [4.977, 2.195, 18.54], [6.998, 5.72, 23.696], [3.495, 6.968, 22.118], [-0.002, 9.499, 22.304], [6.445, 8.11, 15.989], [1.747, 1.761, 24.08], [6.993, 1.72, 22.12], [8.662, 8.344, 20.318], [2.387, 1.231, 20.088], [5.251, 7.01, 24.073], [6.997, 0.469, 23.704], [3.499, 9.495, 22.317], [1.748, 3.129, 22.604], [5.315, 3.065, 20.395], [4.501, 8.144, 15.684], [0.917, -0.022, 19.7], [5.214, 8.389, 20.371], [5.248, 8.382, 22.601], [8.747, 8.385, 22.59], [2.503, 8.03, 16.681], [3.607, 6.677, 20.05], [5.596, 0.606, 17.516], [3.499, 5.715, 23.701], [1.742, 7.013, 24.071], [8.74, 1.765, 24.082], [6.994, 6.97, 22.111], [0.21, 8.261, 19.609], [3.786, 7.582, 18.326], [8.749, 4.575, 24.124], [3.497, 4.244, 22.31], [4.252, 0.532, 19.744], [8.748, 7.016, 24.061], [4.668, 9.533, 18.478], [3.495, 1.716, 22.121], [1.747, 8.381, 22.596], [-0.765, 1.649, 16.914], [3.023, 9.867, 17.399], [8.851, 3.658, 20.429], [2.888, 2.27, 18.438], [6.936, 7.42, 19.737], [8.749, -0.679, 24.122], [5.248, 4.569, 24.124], [6.874, 3.165, 18.319], [9.269, 4.256, 16.345], [7.366, 4.481, 16.826], [1.744, -0.682, 24.125], [0.758, 8.231, 17.756], [6.998, 4.248, 22.308], [0.0, 6.97, 22.107], [5.245, 1.761, 24.075], [8.746, 3.132, 22.605], [6.465, 8.393, 18.001], [1.391, 8.411, 15.044], [2.399, 5.217, 19.364], [0.084, 6.137, 15.201], [4.61, 2.745, 15.253], [9.62, 1.366, 19.719], [3.683, 10.101, 12.584], [6.935, 4.976, 13.785], [7.515, 1.082, 15.982], [2.442, 5.891, 16.44], [4.406, 5.696, 15.191], [1.852, 2.445, 14.264], [-0.681, 8.938, 15.26], [2.277, 7.217, 13.634], [4.98, 6.699, 12.538], [5.501, 5.817, 20.165], [0.949, 0.242, 17.06], [3.875, 3.706, 12.83], [6.725, 3.293, 15.344], [6.888, 7.442, 13.039]]}, "run_times": ["melt and quench of 2 cells with the learned potential PET-MAD, 64 runs (162 atoms): 2,714 to 6,648 s each on 4 vCPUs (AMD EPYC, Intel Xeon).", "r²SCAN relaxation, 126 runs (162 atoms): 126 to 1,139 s each on 16 vCPUs (AMD EPYC, Intel Xeon).", "HSE06 single point, 3 runs (162 atoms): 479 to 527 s each on 16 vCPUs (AMD EPYC)."]}